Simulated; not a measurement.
{"formula": "NaAg5Cl8", "space_group": "I-4", "property": "plasma frequency and Fermi velocity", "method": {"name": "r²SCAN+rVV10", "program": "The DFT code and BoltzTraP2 26.3.1", "known_error": "In our tests on 28 metals, its plasma frequencies missed the measured ones by 13% in the median and were mostly too high, most of all in the magnets Fe and FeSn, at 1.7 and 2.6 times the measured."}, "notes": ["BoltzTraP2 interpolated the bands from 105 irreducible k-points. The sums over the Fermi surface are at 300 K, without spin–orbit coupling. The plasma frequency is Drude's, unscreened. All electrons are taken to have one mean free path λ, which isn't calculated. Correlations that make electrons heavier are left out."], "caution": "The crystal's structure or ground state is in some doubt; see the notes after the results.", "structure": {"cell": {"a": 8.662, "c": 7.938}, "sites": [["Na", "2a", 0, 0, 0], ["Ag", "2c", 0, 0.5, 0.25], ["Ag", "8g", 0.1998, 0.2534, 0.6249], ["Cl", "8g", 0.0364, 0.2112, 0.3414], ["Cl", "8g", 0.0435, 0.2922, 0.9079]], "relaxed_in": "r²SCAN+rVV10", "starting_structure": "a calculated one from the Alexandria database"}, "values": {"plasma_frequency_eV": 1.43, "rms_fermi_velocity_1e5_m_per_s": 1.48, "resistivity_times_mean_free_path_1e-16_ohm_m2": 39.0, "lowest_plasma_frequency_eV": 1.1, "highest_plasma_frequency_eV": 1.57, "resistivity_times_mean_free_path_along_best_axis_1e-16_ohm_m2": 31.4, "resistivity_times_mean_free_path_along_worst_axis_1e-16_ohm_m2": 76.1}, "ground_state": {"method": "r²SCAN+rVV10", "program": "dft", "energy_above_hull_meV_per_atom": 28, "magnetic_order": "none"}, "notes_on_the_results": {"notes": ["The plasma frequency is 1.57 eV in the ab plane and 1.10 along c, with a root mean square of 1.43. On their own k-mesh, these sums have 0.76 states per eV and atom at the Fermi level.", "The resistivity times λ is 31.4 × 10⁻¹⁶ Ω m² in the ab plane and 76.1 along c, with a harmonic mean of 39.0.", "The remaining notes are on the crystal's structure and ground state.", "The crystal's relaxation moved far from the starting structure.", "The ground state's Fermi level lies about 0.3 eV below a gap of about 2.6 eV, with 2 holes between them for every 14 atoms.", "By the formula's charges, there are holes on its Ag or its anions, which r²SCAN+rVV10 may spread too far. So the real crystal may have moments or a gap, as most other salts with such holes do in our calculations."]}, "run_times": {"this_property": ["r²SCAN+rVV10 single point with band energies, 3 runs (14 atoms, 192 k-points): from 21 s (bands at 42 k-points) to 38 s (bands at 320 k-points) on 16 vCPUs, summing to 82 s.", "BoltzTraP2, band interpolation and Boltzmann transport, 2 runs (14 atoms, 5 bands): 4 s (105 irreducible k-points) and 5 s (42 irreducible k-points) on 4 vCPUs (AMD EPYC).", "Together these used 22 vCPU-minutes."]}}